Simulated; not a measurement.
{"material": "amorphous Si₀.₆Hf₀.₄O₂ on 4H-SiC", "family": "amorphous insulators on GaN and silicon carbide", "design": {"channel": "4H-SiC", "host": "Si", "guest": "Hf", "share": 0.4, "nitrogen": 0}, "what": "one cell of amorphous Si₀.₆Hf₀.₄O₂", "formula": "Hf14O70Si21", "method": "Quenched from the melt with the learned potential PET-MAD, which also gave the vibrations, and relaxed with its cell in r²SCAN (our DFT code). The gap with vibrations is from one snapshot, so its difference from the gap at rest is noisy. A gap is at Γ. It passes over one filled level for every 20 anions, and up to as many empty ones that are spread over fewer than ten atoms. The optical permittivity is from r²SCAN in VASP.", "check_against_measurements": {"summary": "Barriers for holes were compared with 18 photoemission values from three groups, mostly of simple oxides on GaN. A change of insulator within one group's values was 0.63 eV off, against 1.03 eV for predicting no change, but among the metal oxides alone it was hardly better than predicting no change. Barriers for electrons failed the same check (1.6 eV off, no better than no change), and oxynitrides, the interface's own dipole and the other properties are unchecked.", "properties": {"barrier for holes": {"bar": "missed, with an error in a change of 0.63 eV, where 0.5 was allowed and predicting no change gives 1.03", "least_change_taken_as_resolved": "0.65 eV"}}, "failed": {"barrier for electrons": "an error in a change of 1.63 eV, against a bar of 0.50 and 1.60 for predicting no change"}}, "known_limit": "Against 12 measured cases on GaN and SiC, ten of this method's conduction edges were within about 0.8 eV, as often high as low. MgO's was about 3 eV too low, and that of an oxide of Al and Ti 1.5 eV too high. So a change in the barrier for electrons between insulators was no better than predicting none.", "caveats": ["By our own rule, a cell is partly crystallised if its cations' strongest Bragg peak is over half a perfect crystal's. Glassy ones have 0.15 to 0.4 of it, and some lie between.", "The hybrid's gaps of these glasses can miss those of real films by about 2 eV either way. Silica's is 9.9 eV against a measured 8.9 (Afanas'ev and Stesmans, 2000), and MgO's barriers on GaN are 2.3 eV for holes and 0.1 for electrons, against a measured 1.2 and 2.8 (Supardan and colleagues, 2019)."], "quench_ps": 13.8, "partly_crystallised": false, "density_g_cm3": 4.085, "optical_permittivity_zz": 2.503, "gap_ev": {"r2scan": 5.399, "hse06": 6.018, "dielectric_dependent_pbe0": 8.262, "dielectric_dependent_pbe0_with_vibrations": 7.915}, "cations": {"Hf": {"anions_around": 5.0, "median_bond_angstrom": 1.987}, "Si": {"anions_around": 4.0, "median_bond_angstrom": 1.623}}, "largest_force_left_ev_angstrom": 0.037, "structure_from_learned_potential": {"lattice_angstrom": [[11.942, 0.0, 0.0], [0.0, 11.942, 0.0], [0.0, 0.0, 11.942]], "sites_fractional": [["Si", 0.8834, 0.0066, 0.794], ["O", 0.1379, 0.3828, 0.9442], ["Si", 0.5162, 0.6994, 0.1485], ["Si", 0.3671, 0.5331, 0.4502], ["Hf", 0.1004, 0.4298, 0.7896], ["O", 0.2589, 0.4385, 0.7598], ["O", 0.6671, 0.4428, 0.0384], ["Si", 0.063, 0.0312, 0.9724], ["Si", 0.9782, 0.1484, 0.3739], ["O", 0.8818, 0.9423, 0.6723], ["Si", 0.5353, 0.8456, 0.9371], ["O", 0.4399, 0.5217, 0.5673], ["O", 0.4261, 0.1595, 0.0911], ["O", 0.6725, 0.9708, 0.645], ["O", 0.6278, 0.6136, 0.645], ["O", 0.83, 0.6516, 0.2519], ["O", 0.4568, 0.9197, 0.6642], ["Hf", 0.2404, 0.8179, 0.9498], ["O", 0.8637, 0.1394, 0.7656], ["O", 0.0468, 0.6429, 0.1874], ["O", 0.9543, 0.8312, 0.2664], ["Si", 0.0207, 0.6934, 0.8444], ["O", 0.0017, 0.3283, 0.1124], ["Hf", 0.7427, 0.7141, 0.7828], ["Hf", 0.7345, 0.0343, 0.0228], ["O", 0.3383, 0.1947, 0.8924], ["Si", 0.6566, 0.6985, 0.5394], ["O", 0.2289, 0.0396, 0.1805], ["O", 0.0932, 0.1704, 0.978], ["O", 0.2096, 0.2762, 0.1486], ["O", 0.5512, 0.7788, 0.5245], ["O", 0.0066, 0.6564, 0.9763], ["O", 0.1152, 0.4366, 0.2752], ["O", 0.9503, 0.3175, 0.8881], ["Hf", 0.3266, 0.2828, 0.4895], ["O", 0.5304, 0.0896, 0.5384], ["O", 0.5065, 0.5638, 0.1242], ["Si", 0.5928, 0.4616, 0.1495], ["Hf", 0.1106, 0.9317, 0.2199], ["O", 0.8306, 0.1641, 0.9782], ["O", 0.1283, 0.7784, 0.8355], ["O", 0.5673, 0.7624, 0.0389], ["Hf", 0.2592, 0.1462, 0.0628], ["Hf", 0.0893, 0.5115, 0.4175], ["O", 0.9975, 0.6457, 0.3951], ["Si", 0.7788, 0.9114, 0.59], ["O", 0.2225, 0.661, 0.0164], ["O", 0.5358, 0.096, 0.7663], ["Hf", 0.4981, 0.1415, 0.9197], ["O", 0.9847, 0.4182, 0.5055], ["O", 0.7558, 0.7709, 0.6088], ["O", 0.7922, 0.9592, 0.8829], ["O", 0.4503, 0.9191, 0.3448], ["Si", 0.0436, 0.3046, 0.5514], ["Si", 0.0977, 0.3208, 0.2111], ["O", 0.6152, 0.801, 0.8362], ["O", 0.5213, 0.3054, 0.8869], ["O", 0.0535, 0.3101, 0.6849], ["O", 0.0048, 0.999, 0.8553], ["O", 0.4126, 0.6289, 0.3711], ["Si", 0.9566, 0.6947, 0.2766], ["O", 0.0403, 0.5804, 0.7714], ["O", 0.4998, 0.4857, 0.7756], ["O", 0.1961, 0.9921, 0.9636], ["Si", 0.5412, 0.2087, 0.1524], ["Hf", 0.4804, 0.0688, 0.383], ["O", 0.4013, 0.8458, 0.9152], ["O", 0.0196, 0.0189, 0.3449], ["O", 0.7032, 0.6375, 0.4312], ["O", 0.5721, 0.9773, 0.9688], ["O", 0.3347, 0.8002, 0.5175], ["Si", 0.1002, 0.6842, 0.071], ["O", 0.6165, 0.7126, 0.2427], ["Hf", 0.3519, 0.7864, 0.3449], ["Hf", 0.3802, 0.3342, 0.7881], ["O", 0.7616, 0.9695, 0.1689], ["Hf", 0.8495, 0.966, 0.3073], ["O", 0.382, 0.4068, 0.4012], ["Si", 0.7048, 0.6246, 0.2943], ["O", 0.1986, 0.8265, 0.3078], ["O", 0.1688, 0.3182, 0.4977], ["O", 0.9004, 0.7467, 0.8104], ["Si", 0.0426, 0.2995, 0.988], ["O", 0.3884, 0.2709, 0.6422], ["O", 0.4013, 0.7564, 0.1825], ["Si", 0.4933, 0.5787, 0.6757], ["O", 0.532, 0.3418, 0.1725], ["O", 0.7445, 0.3142, 0.8241], ["O", 0.0531, 0.2299, 0.2993], ["O", 0.6697, 0.4987, 0.2566], ["O", 0.7908, 0.9216, 0.4572], ["O", 0.1223, 0.821, 0.0831], ["O", 0.624, 0.1713, 0.0481], ["Hf", 0.6444, 0.43, 0.8788], ["O", 0.9905, 0.1884, 0.5036], ["O", 0.4341, 0.6993, 0.6958], ["Si", 0.4358, 0.8013, 0.6017], ["O", 0.0037, 0.0038, 0.0887], ["O", 0.3431, 0.153, 0.3954], ["O", 0.2352, 0.5527, 0.4792], ["Si", 0.8434, 0.2327, 0.8623], ["O", 0.7276, 0.5678, 0.8416], ["O", 0.5691, 0.1445, 0.2654], ["Si", 0.5467, 0.022, 0.654], ["O", 0.8493, 0.1304, 0.338]]}, "structure_after_r2scan": {"lattice_angstrom": [[12.135, -0.134, 0.039], [-0.134, 11.858, -0.144], [0.039, -0.144, 11.893]], "sites_fractional": [["Si", 0.8832, 0.0063, 0.7948], ["O", 0.1426, 0.3819, 0.9447], ["Si", 0.514, 0.6986, 0.1485], ["Si", 0.3592, 0.5302, 0.4543], ["Hf", 0.1017, 0.4305, 0.7921], ["O", 0.2565, 0.4332, 0.754], ["O", 0.664, 0.4456, 0.0343], ["Si", 0.0624, 0.0293, 0.9757], ["Si", 0.9785, 0.1523, 0.3703], ["O", 0.8848, 0.944, 0.6696], ["Si", 0.5291, 0.8428, 0.936], ["O", 0.4392, 0.5234, 0.5657], ["O", 0.4257, 0.1568, 0.0893], ["O", 0.6796, 0.9719, 0.6425], ["O", 0.626, 0.6159, 0.6442], ["O", 0.825, 0.656, 0.2502], ["O", 0.4649, 0.9229, 0.6643], ["Hf", 0.2362, 0.8158, 0.948], ["O", 0.8652, 0.1397, 0.7705], ["O", 0.0384, 0.6394, 0.1833], ["O", 0.9563, 0.8321, 0.2619], ["Si", 0.0154, 0.6968, 0.8416], ["O", 0.0123, 0.3328, 0.1188], ["Hf", 0.7402, 0.7197, 0.7809], ["Hf", 0.7277, 0.032, 0.0193], ["O", 0.3405, 0.1936, 0.8912], ["Si", 0.655, 0.6995, 0.5385], ["O", 0.2314, 0.0403, 0.1803], ["O", 0.0946, 0.1695, 0.9827], ["O", 0.2155, 0.277, 0.1513], ["O", 0.5515, 0.7774, 0.5234], ["O", 0.9962, 0.6677, 0.975], ["O", 0.1281, 0.4431, 0.2803], ["O", 0.9525, 0.3161, 0.8988], ["Hf", 0.3282, 0.2728, 0.4982], ["O", 0.5429, 0.0896, 0.5362], ["O", 0.504, 0.5618, 0.1223], ["Si", 0.5894, 0.4618, 0.1459], ["Hf", 0.1149, 0.9327, 0.2248], ["O", 0.8262, 0.1622, 0.9822], ["O", 0.123, 0.7827, 0.8342], ["O", 0.5616, 0.7626, 0.0384], ["Hf", 0.2611, 0.1454, 0.0621], ["Hf", 0.0905, 0.5251, 0.4173], ["O", 0.9912, 0.6514, 0.3934], ["Si", 0.7839, 0.9137, 0.5851], ["O", 0.2094, 0.6555, 0.0069], ["O", 0.5482, 0.1003, 0.7649], ["Hf", 0.498, 0.1436, 0.9157], ["O", 0.0059, 0.4152, 0.5006], ["O", 0.7558, 0.7733, 0.6042], ["O", 0.789, 0.9546, 0.8786], ["O", 0.4554, 0.9149, 0.3464], ["Si", 0.0454, 0.2984, 0.5556], ["Si", 0.1075, 0.3245, 0.2157], ["O", 0.6089, 0.7974, 0.835], ["O", 0.5214, 0.3085, 0.8851], ["O", 0.0381, 0.3145, 0.6895], ["O", 0.0003, 0.9985, 0.8597], ["O", 0.4006, 0.6244, 0.3707], ["Si", 0.9517, 0.6955, 0.2738], ["O", 0.0408, 0.5796, 0.774], ["O", 0.4985, 0.4887, 0.7752], ["O", 0.1929, 0.9905, 0.9628], ["Si", 0.5397, 0.2073, 0.1496], ["Hf", 0.4886, 0.0667, 0.3826], ["O", 0.3969, 0.8409, 0.9159], ["O", 0.0202, 0.0225, 0.3439], ["O", 0.6996, 0.6375, 0.4288], ["O", 0.5671, 0.9761, 0.9658], ["O", 0.3379, 0.8009, 0.5207], ["Si", 0.0929, 0.684, 0.068], ["O", 0.6141, 0.7137, 0.2418], ["Hf", 0.3502, 0.7852, 0.3471], ["Hf", 0.3796, 0.3378, 0.7914], ["O", 0.7604, 0.966, 0.1622], ["Hf", 0.8523, 0.9665, 0.2978], ["O", 0.3662, 0.4011, 0.4066], ["Si", 0.701, 0.6271, 0.2915], ["O", 0.2001, 0.8288, 0.3127], ["O", 0.1732, 0.2809, 0.522], ["O", 0.8992, 0.7466, 0.8018], ["Si", 0.0478, 0.2998, 0.9925], ["O", 0.3994, 0.2701, 0.6474], ["O", 0.4002, 0.7521, 0.1848], ["Si", 0.4928, 0.5805, 0.6757], ["O", 0.5293, 0.3413, 0.17], ["O", 0.7504, 0.3171, 0.8305], ["O", 0.0599, 0.236, 0.305], ["O", 0.6658, 0.4997, 0.2529], ["O", 0.7966, 0.9251, 0.4516], ["O", 0.1273, 0.8193, 0.0879], ["O", 0.6212, 0.1722, 0.0437], ["Hf", 0.6456, 0.4313, 0.8745], ["O", 0.9768, 0.1906, 0.5022], ["O", 0.4352, 0.7014, 0.6966], ["Si", 0.4393, 0.8023, 0.6024], ["O", 0.0077, 0.0007, 0.0941], ["O", 0.3522, 0.1437, 0.4006], ["O", 0.2313, 0.5535, 0.4912], ["Si", 0.8444, 0.2339, 0.8693], ["O", 0.7244, 0.5737, 0.8384], ["O", 0.5702, 0.144, 0.2608], ["Si", 0.5572, 0.0239, 0.6518], ["O", 0.8549, 0.1327, 0.3231]]}, "run_times": ["r²SCAN and HSE06 on the channel's crystal in our DFT code (8 atoms): 8 s on 16 vCPUs (Intel Xeon).", "melt, quench and vibrations of the glass with PET-MAD, 6 runs (105 atoms): 2,410 to 2,754 s each on 4 vCPUs (AMD EPYC).", "r²SCAN relaxation of the glass in our DFT code, 6 runs (105 atoms): 123 to 707 s each on 16 vCPUs (AMD EPYC, Intel Xeon).", "levels of the glass in our DFT code, once with HSE06 and twice with dielectric-dependent PBE0, 6 runs (105 atoms): 325 to 522 s each on 16 vCPUs (AMD EPYC).", "melt and quench of the insulator on the channel with PET-MAD, 10 runs (285 atoms): 1,143 to 1,670 s each on 16 vCPUs (AMD EPYC).", "r²SCAN relaxation of the stack in our DFT code, 10 runs (381 atoms): 181 to 527 s each on 16 vCPUs (AMD EPYC, Intel Xeon)."]}